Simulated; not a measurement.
{"formula": "GdTcRhSi2", "space_group": "I-4m2", "property": "Mössbauer parameters", "of": {"nucleus": "155Gd"}, "method": {"name": "r²SCAN", "program": "dft", "known_error": "In our tests its isomer shifts missed 17 measured ones by 0.02 mm/s on average, of a range of 0.7."}, "notes": ["The parameters are for atoms at rest. Velocities are for the γ ray of 86.5 keV. The coupling is eQVzz, for the ground level's tabulated quadrupole moment Q of +1270 mb (Stone, IAEA, INDC(NDS)-0833, 2021).", "The isomer shift is against a source in SmPd₃, from the density at the nucleus by a straight line that is fitted to the measured shifts of 17 sites. Thirteen of those sites are in closely related silicides, and none is in an oxide. In our tests on three metals, Vzz was 0.4 to 1.6 times the measured one.", "Spin–orbit coupling is left out, which can move the gradients at and beside Gd. In our tests it moved some heavy elements' by next to nothing, and Bi's in Bi₂Se₃ by over half.", "The gradients are those of the magnetic state, whose order, uneven filling of the orbitals or slight distortion can give a site a gradient or an asymmetry that the structure's symmetry forbids.", "The remaining notes are on the crystal's structure and ground state.", "r²SCAN can choose the wrong magnetic order in a metal."], "structure": {"cell": {"a": 4.193, "c": 9.651}, "sites": [["Gd", "2a", 0, 0, 0], ["Tc", "2c", 0, 0.5, 0.25], ["Rh", "2d", 0, 0.5, 0.75], ["Si", "4e", 0, 0, 0.3682]], "relaxed_in": "r²SCAN", "starting_structure": "a calculated one from the Open Quantum Materials Database"}, "values": {"sites": {"Gd": {"isomer_shift_mm_per_s": 0.47, "quadrupole_coupling_mm_per_s": -7.6, "Vzz_1e21_V_per_m2": -17.3, "asymmetry": 0, "Vzz_axis": "along c (towards a neighbouring Si)"}}}, "ground_state": {"method": "r²SCAN", "program": "dft", "energy_above_hull_meV_per_atom": 0, "magnetic_order": "ferromagnetic"}, "notes_on_the_results": {"notes": ["No hyperfine field is given, since in our tests at Eu and Gd its contact part was 3 to 8 times the whole measured field."]}, "run_times": {"this_property": ["r²SCAN single point with electric field gradients (5 atoms, 4,800 k-points, spin-polarised): 92 s on 16 vCPUs (Intel Xeon).", "r²SCAN single point with electric field gradients (5 atoms, 2,025 k-points, spin-polarised): 2.4 min on 4 vCPUs (Intel Xeon).", "Together these used 34 vCPU-minutes."]}}